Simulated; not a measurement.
{"formula": "Ca6P2N", "space_group": "P2_1/c", "property": "Bader charges", "method": {"name": "r²SCAN+rVV10, with Bader's analysis of the density", "program": "our DFT code", "known_error": "In our tests on over 100 crystals, our DFT code's and VASP's mean charges of an element differed by 0.01 e in the median, and by about 0.3 e at most, in perchlorates, where our DFT code's match a calculation with all the electrons."}, "notes": ["Sites are numbered by element in the order of the structure's list, and are given only where an element's atoms differ by 0.05 e or more.", "A Bader charge is not an oxidation state: in a salt it's usually smaller, and in an alloy it also counts how the atoms share the space.", "Our own script averages the atoms' charges, and gives any maximum of the density on a bond between two like atoms of a non-metal or metalloid to those atoms.", "Electrons between the atoms, as in an electride, count as an atom's unless the density has a maximum there.", "The remaining notes are on the crystal's structure and ground state.", "r²SCAN+rVV10 can give a metal moments that are too large, or that the real one lacks, and can choose the wrong order."], "caution": "The crystal's structure or ground state is in some doubt; see the notes after the results.", "values": {"mean_charges_e": {"Ca": 1.26, "P": -2.29, "N": -2.06}, "charges_of_unlike_sites_e": {"Ca1": 1.22, "Ca2": 1.28, "Ca3": 1.29}, "mean_basin_volumes_Å3": {"Ca": 17.1, "P": 42.8, "N": 20.6}, "electrons_outside_the_atoms_per_formula_unit": 0.93}, "structure": {"cell": {"a": 6.514, "b": 7.55, "c": 11.119, "beta": 124.46}, "sites": [["Ca", "4e", 0.1212, 0.0381, 0.2436], ["Ca", "4e", 0.2134, 0.7101, 0.0574], ["Ca", "4e", 0.3671, 0.1586, 0.0601], ["P", "4e", 0.2921, 0.1081, 0.7451], ["N", "2a", 0, 0, 0]], "relaxed_in": "r²SCAN+rVV10", "starting_structure": "a calculated one from the Alexandria database"}, "ground_state": {"method": "r²SCAN+rVV10", "program": "our DFT code", "energy_above_hull_meV_per_atom": 63, "magnetic_order": "ferromagnetic"}, "notes_on_the_results": {"notes": ["The density has maxima away from the nuclei, whose 0.93 electrons per formula unit belong to no atom.", "The basins leave out 7% of the cell, where the density is under 0.001 electrons per bohr³ or belongs to no atom.", "The remaining notes are on the crystal's structure and ground state.", "The ground state's bands, in r²SCAN+rVV10, touch or overlap only slightly, and that functional can close a real gap."]}, "run_times": {"this_property": ["Our DFT code, r²SCAN+rVV10 single point with Bader charges (18 atoms, 200 k-points, spin-polarised): 2.0 min on 16 vCPUs (Intel Xeon)."]}}